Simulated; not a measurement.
{"title": "A matched pair for the selective deposition of TaN: TaCl₅, with SiMe₃(NMe₂) as the inhibitor, on Cu(111) and on SiO₂", "precursor": "TaCl₅ [tantalum pentachloride]", "inhibitor": "SiMe₃(NMe₂) [(dimethylamino)trimethylsilane]", "co-reactant": "NH₃ [ammonia]", "series": ["Selective deposition: TaCl₅ [tantalum pentachloride], after SiMe₃(NMe₂) [(dimethylamino)trimethylsilane], on two surfaces. The first is each member in turn, and the second is amorphous SiO₂ with 4.1 OH per nm²", "Selective deposition: each precursor, after SiMe₃(NMe₂) [(dimethylamino)trimethylsilane], on two surfaces. The first is bare Cu(111), and the second is amorphous SiO₂ with 4.1 OH per nm²"], "method": "Plane-wave PAW DFT, on periodic slabs. Learned potentials quenched any glass and proposed the poses and paths, and r²SCAN+rVV10 refined the lowest, so it gives the structures, bond lengths and charges. The other functionals' energies are single points on those structures, with hybrids only where the slab has a gap. A lower pose or path may exist, and only a few sorts of first reaction were searched. On a layer those were up to three sorts at what is left of the surface, and one attack on the inhibitor.", "known_errors": "Such calculations failed our test of whether they predict a measured selectivity. A kinetic rule, which we fixed beforehand, turned their energies into a call of growth on one surface, on the other, or with no selectivity. It was right for 22 of 50 published cases (44%), where always saying “no selectivity” is right for 25. Of the 25 selective cases it got 6 and had 3 backwards, and it called 9 of the other 25 selective. Where all the functionals agreed it was right for 19 of 38. On 24 further cases it got 11, as does that same guess. This tests the slabs, the energies and that rule together, and says nothing of any one energy's accuracy. The simpler comparisons of rates that are given here weren't tested themselves, and neither they nor the methods' agreement should be read as a forecast of whether or where a film grows. Each surface is one small, ideal patch, which is taken to stay as it is. A rate is that of the most reactive site that was found, however scarce, so a face with few such sites can seem as reactive as one with many. Steps, grain boundaries, dirt, later reactions, the precursor's decomposition in the gas and the growth of nuclei are left out, so a ratio of first steps' rates isn't a film's selectivity. This method's transition states missed our check against measurements: r²SCAN+rVV10 put 18 of 19, mostly of small molecules on silicon and metals, lower against the gas than experiments do, and was off by 0.38 eV on average (76% of their mean size, or 3.7 decades in a rate at 250 °C), and rev-vdW-DF2 by 0.30 eV (59%). A second check judged r²SCAN+rVV10's mean errors by pass marks that we fixed beforehand. Its measurements are mostly of small molecules, and its desorptions mostly of weakly bound ones, near 200 K. The 55 free-energy barriers to desorption from metals were 22% off, mostly too high, which passes, but is no better than guessing one value for all (rev-vdW-DF2 was 30% off, mostly too low, and misses). Without Au and Ag r²SCAN+rVV10's error is 32%, which would miss. The 31 on bare oxides and graphite were 18% off, which passes (rev-vdW-DF2 was 29% off, and misses). The 20 prefactors of desorption were 1.5 decades off, mostly too high, which only just passes, but is no better than guessing one value for all. The 16 free-energy barriers to a first reaction on metals were 26% off, mostly too low, which misses (rev-vdW-DF2 was 26% off, mostly too low, and misses). The 14 free-energy barriers to a layer's decomposition on metals were 51% off, mostly too high, which misses, and is no better than guessing one value for all (rev-vdW-DF2 was 50% off, and misses). The worst was four times too high, in a perfect layer that left its fragments no free site, and 3 more layers gave no value. The 10 chances that a precursor reacts at a collision were 4.2 decades off, too high in 8, which misses, and is no better than guessing one value for all (rev-vdW-DF2 was 4.0 decades off, too high in 8, and misses). About half of those references are our estimates from the dose that saturates a face, whereas the calculation is for its best site. The 12 chances that H₂ or CH₄ reacts at a collision with a metal were 1.6 decades off, too high in 12, which passes (rev-vdW-DF2 was 1.0 decades off, too high in 10, and passes). The 43 full layers' densities were 27% off, which misses. On metals the outcome was right for 42 of 43 molecules that react on heating, and 18 of 27 that leave whole, which misses. Another 5 of its slowest cases hadn't ended. No rate was checked for a precursor of Mo, Ru or Hf, on a native oxide, or for any precursor on a layer. The SiO₂ slab isn't in its lowest form. The values here count from the slab as it was prepared, unless they say otherwise.", "definitions": "Energies are electronic ones, in eV, with no zero-point term. A binding energy, a top and a reaction energy count from the surface and the molecule apart, and are negative where they lie lower. A reaction's top is its highest saddle, or what stands in for one, and its products may lie higher still. Its barrier is that top above the whole molecule's bound state, as it's given. No barrier was searched between that state and the gas or a path's start, so the desorption barrier is taken as the binding's size. A reaction's values are those of the site where its path was followed, and its product may lie lower at another. A table of the fastest reaction's rates takes each method's own fastest at each temperature. But on a layer each reaction's way in from the gas was followed too, and gives the top where it's the harder step. A layer's loss counts from the intact layer, with any co-reactant apart. It's that of one of the better-held molecules, so a weaker one may go sooner, and the last ones later. A method that has no value for it is given r²SCAN+rVV10's in the fates. Those and the uptakes are a freshly dosed layer's, before any co-reactant. A star marks what is bound to the surface, and ·H a molecule or ligand that has taken up a hydrogen.", "rates": {"about": "Rates are by transition-state theory, from each named method's energies on r²SCAN+rVV10's structures, with a value for each temperature. The spread is the range of the methods' logarithms. rev-vdW-DF2 and optB88-vdW are close kin, so their agreement shows little. Gases are ideal, with their translation, rigid rotation, symmetry number and spin. Calculated vibrations are r²SCAN+rVV10's harmonic ones, of the whole molecule and of the surface's light atoms that it engages. A small imaginary one counts as real, and any under 50 cm⁻¹ is raised to that. Vibrations from the clean face are r²SCAN+rVV10's harmonic ones for the same sort of state without the inhibitor, so they leave out any entropy that crowding takes. Estimated vibrations come from a rule of ours, which turns a gas's rigid motions into soft vibrations and is fitted to calculated ones, so their prefactors are only typical ones. On 919 calculated states, most of them outside that fit, it misses the free energy's thermal part by 12% on average (about 13-fold in a rate at 280 °C), and by far more with bulky ligands, so it's shifted to match a like calculated state where there is one. Every site is taken to cover 0.2 nm², to match the calculated one, to ignore its neighbours and to trap each molecule that strikes it while it's empty. Desorption follows from that by detailed balance. “At once” marks a constant over kT/h, about 10¹³ s⁻¹, where this theory fails and no spread is given. A reaction's rate is how fast an unreacted site is converted for good, if that were its only reaction. A product can fall back until its by-product leaves, or until a further step uses it up, which is assumed to take a second. Only the time that a site spends unreacted is counted, so a rate can exceed that step's. A layer's group that leaves as a molecule counts as lost only once it's in the gas. An H atom that splits off an arriving molecule on a metal is assumed not to return. The rate includes the wait for a molecule, so it can't exceed the collisions, and methods that all reach that limit may still differ on the barrier. Tunnelling, other conformers and a weakly bound molecule's free gliding are left out, so the spread isn't the whole error. These are single steps on an ideal face, and not rates of growth.", "celsius": [250, 400, 550], "pressures_Pa": {"precursor": 10, "inhibitor": 100, "co-reactant": 100}}, "surfaces": {"Cu(111)": {"is": "bare Cu(111)", "work_function_eV": {"r²SCAN+rVV10": 4.93}}, "SiO₂": {"is": "amorphous SiO₂ with 4.1 OH per nm²", "note": "This is one patch of 1.5 nm² of one glass, whose sites differ from each other and from other patches'. It has strained small rings, and hollows about 5 Å deep.", "slab's_band_edges_from_the_vacuum_eV": {"r²SCAN+rVV10": {"highest_filled": -8.15, "lowest_empty": -1.93}, "HSE06-D3(BJ)": {"highest_filled": -9.09, "lowest_empty": -1.75}}}}, "precursor_on_the_clean_surfaces": {"Cu(111)": {"cell": "0.88 nm², 64 atoms before the gas, 4×4 k-points and 510 eV", "whole_molecule": {"held_by": "3 bonds between its Ta and the face's Cu and 6 bonds between its Cl and the face's Cu", "shortest_distances_Å": {"its Ta to the face's Cu": 2.52, "its Cl to the face's Cu": 2.42}, "its_most_stretched_bond": "Ta–Cl, by 10%", "bader_charge_of_the_bound_molecule_e": -0.6, "binding_energy_eV": {"r²SCAN+rVV10": -1.61, "rev-vdW-DF2": -0.98, "optB88-vdW": -1.0, "spread": "0.63 eV (39%)"}, "vibrations": "calculated", "desorption": {"log10_prefactor_per_second_at_400_C": 16.3, "log10_rate_constant_per_second": {"r²SCAN+rVV10": [2.1, 5.3, 7.3], "rev-vdW-DF2": [8.1, 10.0, 11.1], "optB88-vdW": [8.0, 9.9, 11.0], "spread": [6.0, 4.7, 3.8]}}}, "fastest_reaction_by_r²SCAN+rVV10_at_400_C": {"equation": "TaCl₅ → TaCl₄* + Cl*", "doubts": ["Some of these results are doubtful; see the notes after them."], "sort": "scission of its Ta–Cl bond", "lengths_at_its_top_Å": {"Ta–Cl, parting": 3.07}, "bader_charge_of_the_gas's_atoms_at_its_end_e": -0.82, "reaction_energy_eV": {"r²SCAN+rVV10": -2.05, "rev-vdW-DF2": -1.32, "optB88-vdW": -1.35, "spread": "0.73 eV (36%)"}, "vibrations": "calculated", "log10_prefactor_per_second_at_400_C": 12.4, "notes_on_the_results": {"doubts": ["By r²SCAN+rVV10 at 400 °C its product mostly falls back, so its rate rests on the assumed further step, and would be higher if that is quicker, as when its parts move apart on the metal or one of them desorbs.", "Its reaction energy is that of a lower form of the product, to which no way was calculated."]}}, "log10_rate_of_the_fastest_reaction_per_site_per_second": {"r²SCAN+rVV10": [3.8, 1.8, -0.8], "rev-vdW-DF2": [-1.0, -3.6, -5.3], "optB88-vdW": [-0.7, -3.4, -5.1], "spread": [4.8, 5.4, 4.5]}}, "SiO₂": {"cell": "1.45 nm², 101 atoms before the gas, 1×1 k-points and 540 eV", "whole_molecule": {"held_by": "1 bond between its Ta and the face's O and 1 hydrogen bond between its Cl and the face's H", "shortest_distances_Å": {"its Ta to the face's O": 2.24, "its Cl to the face's H": 2.37}, "its_most_stretched_bond": "Ta–Cl, by 4%", "bader_charge_of_the_bound_molecule_e": -0.05, "binding_energy_eV": {"r²SCAN+rVV10": -1.22, "rev-vdW-DF2": -1.0, "optB88-vdW": -1.18, "HSE06-D3(BJ)": -1.23, "ωB97M-V": -1.25, "spread": "0.25 eV (20%)"}, "vibrations": "calculated", "desorption": {"log10_prefactor_per_second_at_400_C": 17.4, "log10_rate_constant_per_second": {"r²SCAN+rVV10": [6.8, 9.2, 10.6], "rev-vdW-DF2": [8.9, 10.8, 12.0], "optB88-vdW": [7.2, 9.5, 10.9], "HSE06-D3(BJ)": [6.7, 9.1, 10.6], "ωB97M-V": [6.5, 9.0, 10.5], "spread": [2.4, 1.8, 1.5]}}}, "fastest_reaction_by_r²SCAN+rVV10_at_400_C": {"equation": "O–H* + TaCl₅ → O–TaCl₄* + HCl", "doubts": ["Some of these results are doubtful; see the notes after them."], "sort": "exchange of its Cl with the face's O–H", "lengths_at_its_top_Å": {"O–H, parting": 2.29, "H–Cl, forming": 1.29, "Ta–O, forming": 1.92}, "reaction_energy_with_the_by_product_in_the_gas_eV": {"r²SCAN+rVV10": -0.92, "rev-vdW-DF2": -0.73, "optB88-vdW": -0.89, "HSE06-D3(BJ)": -0.94, "ωB97M-V": -1.03, "spread": "0.30 eV (33%)"}, "desorption_barrier_of_the_by_product_eV": {"r²SCAN+rVV10": 0.22, "rev-vdW-DF2": 0.19, "optB88-vdW": 0.23, "HSE06-D3(BJ)": 0.23, "ωB97M-V": 0.19, "spread": "0.04 eV (18%)"}, "vibrations": "calculated", "log10_prefactor_per_second_at_400_C": 15.1, "notes_on_the_results": {"doubts": ["Another proposed path, which might be lower, came to nothing in DFT.", "Its saddle is very loose, or another motion's."]}}, "log10_rate_of_the_fastest_reaction_per_site_per_second": {"r²SCAN+rVV10": [4.0, 3.8, 3.6], "rev-vdW-DF2": [3.7, 3.2, 3.0], "optB88-vdW": [4.1, 4.0, 3.8], "HSE06-D3(BJ)": [4.1, 3.9, 3.7], "ωB97M-V": [4.1, 4.0, 3.8], "spread": [0.4, 0.8, 0.8]}}}, "inhibitor_on_the_clean_surfaces": {"Cu(111)": {"cell": "0.88 nm², 64 atoms before the gas, 4×4 k-points and 510 eV", "whole_molecule": {"held_by": "no bond or hydrogen bond, going by distances", "shortest_distances_Å": {"its N to the face's Cu": 2.36}, "its_most_stretched_bond": "Si–N, by 4%", "bader_charge_of_the_bound_molecule_e": 0.0, "binding_energy_eV": {"r²SCAN+rVV10": -0.93, "rev-vdW-DF2": -0.66, "optB88-vdW": -0.81, "spread": "0.27 eV (29%)"}, "vibrations": "calculated", "desorption": {"log10_prefactor_per_second_at_400_C": 17.7, "log10_rate_constant_per_second": {"r²SCAN+rVV10": [9.7, 11.5, 12.6], "rev-vdW-DF2": [12.4, "at once", "at once"], "optB88-vdW": [10.9, 12.5, "at once"], "spread": [2.7, null, null]}}}, "fastest_reaction_by_r²SCAN+rVV10_at_400_C": {"equation": "SiMe₃(NMe₂) → C₅H₁₄NSi* + H*, by C–H scission", "doubts": ["Some of these results are doubtful; see the notes after them."], "sort": "scission of one of its C–H bonds", "lengths_at_its_top_Å": {"C–H, parting": 2.1}, "bader_charge_of_the_gas's_atoms_at_its_end_e": -0.26, "barrier_eV": {"r²SCAN+rVV10": 0.96, "rev-vdW-DF2": 0.87, "optB88-vdW": 0.94, "spread": "0.09 eV (9%)"}, "top_eV": {"r²SCAN+rVV10": 0.03, "rev-vdW-DF2": 0.21, "optB88-vdW": 0.13, "spread": "0.18 eV"}, "reaction_energy_eV": {"r²SCAN+rVV10": -0.37, "rev-vdW-DF2": -0.09, "optB88-vdW": -0.17, "spread": "0.28 eV (76%)"}, "vibrations": "calculated", "log10_prefactor_per_second_at_400_C": 13.3, "notes_on_the_results": {"doubts": ["By r²SCAN+rVV10 at 400 °C its H could return within a second, so its rate holds only if that H is carried off."]}}, "log10_rate_of_the_fastest_reaction_per_site_per_second": {"r²SCAN+rVV10": [0.7, 0.7, 0.7], "rev-vdW-DF2": [-1.0, -0.7, -0.4], "optB88-vdW": [-0.2, -0.1, 0.1], "spread": [1.7, 1.4, 1.1]}, "other_reactions": [{"equation": "SiMe₃(NMe₂) → SiMe₃* + NMe₂*", "r²SCAN+rVV10": {"top_eV": 0.87, "reaction_energy_eV": -0.45}, "notes_on_the_results": {"doubts": ["At 400 °C its product mostly falls back."]}}]}, "SiO₂": {"cell": "1.45 nm², 101 atoms before the gas, 1×1 k-points and 540 eV", "whole_molecule": {"held_by": "1 hydrogen bond between its N and the face's H", "shortest_distances_Å": {"its N to the face's H": 1.61}, "its_most_stretched_bond": "Si–N, by 3%", "bader_charge_of_the_bound_molecule_e": 0.12, "binding_energy_eV": {"r²SCAN+rVV10": -1.08, "rev-vdW-DF2": -1.06, "optB88-vdW": -1.3, "HSE06-D3(BJ)": -1.18, "ωB97M-V": -1.06, "spread": "0.24 eV (22%)"}, "vibrations": "calculated", "desorption": {"log10_prefactor_per_second_at_400_C": 18.2, "log10_rate_constant_per_second": {"r²SCAN+rVV10": [8.8, 10.9, 12.2], "rev-vdW-DF2": [9.0, 11.1, 12.4], "optB88-vdW": [6.7, 9.3, 10.9], "HSE06-D3(BJ)": [7.9, 10.2, 11.7], "ωB97M-V": [9.1, 11.1, 12.4], "spread": [2.4, 1.8, 1.5]}}}, "fastest_reaction_by_r²SCAN+rVV10_at_400_C": {"equation": "O–H* + SiMe₃(NMe₂) → O–SiMe₃* + HNMe₂", "doubts": ["Some of these results are doubtful; see the notes after them."], "sort": "exchange of its NMe₂ with the face's O–H", "lengths_at_its_top_Å": {"O–H, parting": 2.16, "H–N, forming": 1.02, "Si–O, forming": 1.93}, "barrier_eV": {"r²SCAN+rVV10": 0.45, "rev-vdW-DF2": 0.48, "optB88-vdW": 0.43, "HSE06-D3(BJ)": 0.54, "ωB97M-V": 0.38, "spread": "0.16 eV (36%)"}, "top_eV": {"r²SCAN+rVV10": -0.64, "rev-vdW-DF2": -0.59, "optB88-vdW": -0.87, "HSE06-D3(BJ)": -0.64, "ωB97M-V": -0.68, "spread": "0.28 eV (44%)"}, "reaction_energy_with_the_by_product_in_the_gas_eV": {"r²SCAN+rVV10": -0.99, "rev-vdW-DF2": -0.92, "optB88-vdW": -1.02, "HSE06-D3(BJ)": -1.01, "ωB97M-V": -1.0, "spread": "0.10 eV (10%)"}, "desorption_barrier_of_the_by_product_eV": {"r²SCAN+rVV10": 0.51, "rev-vdW-DF2": 0.47, "optB88-vdW": 0.66, "HSE06-D3(BJ)": 0.54, "ωB97M-V": 0.54, "spread": "0.19 eV (37%)"}, "vibrations": "calculated", "log10_prefactor_per_second_at_400_C": 12.1, "notes_on_the_results": {"doubts": ["An approximate top stands in for its transition state, so its rate is rough.", "Its top is a saddle that a separate search of ours found, and wasn't converged again here."]}}, "log10_rate_of_the_fastest_reaction_per_site_per_second": {"r²SCAN+rVV10": [3.3, 2.4, 1.7], "rev-vdW-DF2": [2.8, 2.0, 1.4], "optB88-vdW": [5.1, 4.1, 3.2], "HSE06-D3(BJ)": [3.3, 2.3, 1.7], "ωB97M-V": [3.7, 2.6, 2.0], "spread": [2.3, 2.1, 1.8]}}}, "inhibitor_layers": {"Cu(111)": {"form": "a layer of SiC₅H₁₄N from SiMe₃(NMe₂), held by C–Cu bonds (SiMe₃(NMe₂) → SiC₅H₁₄N* + ½ H₂)", "height_Å": 6.2, "bonds_to_the_face": {"C–Cu": {"for_each_molecule": 1.5, "mean_Å": 2.17}, "N–Cu": {"for_each_molecule": 0.2, "mean_Å": 2.19}}, "share_of_the_face_hidden_from_above": 0.98, "widest_opening_from_above_Å": 0.5, "widest_opening_with_one_missing_Å": 5.2, "energy_of_adding_the_first_eV": {"r²SCAN+rVV10": -0.1, "rev-vdW-DF2": 0.21, "optB88-vdW": 0.15, "spread": "0.31 eV (310%)"}, "notes_on_the_results": {"doubts": ["By r²SCAN+rVV10 this form wouldn't be taken up in 100 s at 100 Pa and then stay for a second, between 100 and 300 °C, so the layer may not form.", "At 200 °C, with the inhibitor at 100 Pa and what it gives off at 0.1 Pa, this layer's free energy is about 2.2 eV a cell above that of the clean face, by r²SCAN+rVV10 and a lone molecule's thermal terms. So it would fill only with more of the inhibitor, or less of that gas."]}}, "SiO₂": {"form": "a layer of SiC₃H₉ from SiMe₃(NMe₂), held by Si–O bonds, in place of some of the face's H (SiMe₃(NMe₂) + H* → SiC₃H₉* + C₂H₇N)", "molecules_in_the_cell": 4, "molecules_per_nm2": 2.8, "height_Å": 3.1, "bonds_to_the_face": {"Si–O": {"for_each_molecule": 1.0, "mean_Å": 1.67}}, "share_of_the_face_hidden_from_above": 0.79, "widest_opening_from_above_Å": 3.2, "widest_opening_with_one_missing_Å": 5.1, "face's_protons_left_in_the_cell": {"O–H": 2}, "energy_of_adding_the_first_eV": {"r²SCAN+rVV10": -1.06, "rev-vdW-DF2": -0.97, "optB88-vdW": -1.11, "HSE06-D3(BJ)": -1.12, "ωB97M-V": -1.06, "spread": "0.15 eV (14%)"}, "loss_by_heat": {"equation": "C₃H₉OSi* + H* → C₃H₁₀OSi", "doubts": ["Some of these results are doubtful; see the notes after them."], "top_eV": {"r²SCAN+rVV10": 1.49, "rev-vdW-DF2": 1.39, "optB88-vdW": 1.46, "HSE06-D3(BJ)": 1.59, "ωB97M-V": 1.52, "spread": "0.20 eV (13%)"}, "reaction_energy_with_the_by_product_in_the_gas_eV": {"r²SCAN+rVV10": 2.16, "rev-vdW-DF2": 1.95, "optB88-vdW": 2.21, "HSE06-D3(BJ)": 2.31, "ωB97M-V": 2.17, "spread": "0.36 eV (17%)"}, "vibrations": "calculated and estimated", "log10_rate_per_molecule_per_second": {"r²SCAN+rVV10": [-1.4, 2.0, 4.1], "rev-vdW-DF2": [-0.4, 2.7, 4.7], "optB88-vdW": [-1.5, 2.2, 4.3], "HSE06-D3(BJ)": [-2.5, 1.3, 3.5], "ωB97M-V": [-1.7, 1.8, 3.9], "spread": [2.1, 1.4, 1.2]}, "notes_on_the_results": {"doubts": ["Its top has no imaginary vibration among the atoms that were moved, so it's very flat, or needs more of the face to move.", "A path with a saddle 0.28 eV lower was passed over, for its poorer product or its other stages.", "The step C₃H₉OSi* + H* → C₃H₁₀OSi uses up a cell's 2 remaining acidic H, so by itself it can take at most 2 of its 4 molecules, and only thins the layer.", "The layer is crowded, in that its weakest molecule gains 0.4 eV less than a lone one in r²SCAN+rVV10. Any one molecule's loss can relieve that, so a fast loss may only thin the layer."]}}, "loss_by_NH₃": {"equation": "C₃H₉Si* + NH₃ → C₃H₁₁NSi + H*", "doubts": ["Some of these results are doubtful; see the notes after them."], "top_eV": {"rev-vdW-DF2": 0.88, "optB88-vdW": 0.89, "HSE06-D3(BJ)": 0.94, "ωB97M-V": 0.94}, "reaction_energy_with_the_by_product_in_the_gas_eV": {"rev-vdW-DF2": 1.04, "optB88-vdW": 1.29, "HSE06-D3(BJ)": 1.15, "ωB97M-V": 1.1}, "vibrations": "calculated", "log10_rate_per_molecule_per_second": {"optB88-vdW": [-8.4, -6.3, -4.9], "HSE06-D3(BJ)": [-8.9, -6.7, -5.2], "ωB97M-V": [-8.9, -6.6, -5.2]}, "notes_on_the_results": {"doubts": ["The layer is crowded, in that its weakest molecule gains 0.4 eV less than a lone one in r²SCAN+rVV10. Any one molecule's loss can relieve that, so a fast loss may only thin the layer."]}}}}, "precursor_on_a_full_layer": {"Cu(111)": "It wasn't calculated, since this layer isn't shown to stay at any of these temperatures, by any of the methods.", "SiO₂": {"note": "These take the layer as given, though r²SCAN+rVV10 doesn't show it to stay at 400 or 550 °C.", "cell": "1.45 nm², with 149 atoms in the slab and its layer, 1×1 k-points and a cutoff of 540 eV", "whole_molecule": {"held_by": "no bond or hydrogen bond, going by distances", "shortest_distances_Å": {"its Cl to an inhibitor's H": 2.88}, "height_of_its_Ta_above_the_undisturbed_layer's_highest_heavy_atom_Å": 1.4, "bader_charge_of_the_bound_molecule_e": 0.0, "binding_energy_eV": {"r²SCAN+rVV10": -0.53, "rev-vdW-DF2": -0.48, "optB88-vdW": -0.73, "HSE06-D3(BJ)": -0.69, "ωB97M-V": -0.62, "spread": "0.25 eV (47%)"}, "vibrations": "estimated", "desorption": {"log10_rate_constant_per_second": {"r²SCAN+rVV10": [13.0, "at once", "at once"], "rev-vdW-DF2": ["at once", "at once", "at once"], "optB88-vdW": [11.0, 12.3, 13.1], "HSE06-D3(BJ)": [11.4, 12.6, "at once"], "ωB97M-V": [12.1, 13.1, "at once"]}}}, "fastest_reaction_by_r²SCAN+rVV10_at_400_C": {"equation": "O–[C₃H₉Si]* + TaCl₅ → O–TaCl₄* + [C₃H₉Si]Cl, where the inhibitor's group is in square brackets", "doubts": ["Some of these results are doubtful; see the notes after them."], "sort": "an attack across the Si–O bond that anchors the inhibitor", "lengths_at_its_top_Å": {"Si–O, parting": 2.98, "Si–Cl, forming": 3.4, "Ta–O, forming": 2.0}, "barrier_eV": {"r²SCAN+rVV10": 1.59, "rev-vdW-DF2": 1.67, "optB88-vdW": 1.56, "HSE06-D3(BJ)": 1.63, "ωB97M-V": 1.4, "spread": "0.27 eV (17%)"}, "top_eV": {"r²SCAN+rVV10": 1.06, "rev-vdW-DF2": 1.2, "optB88-vdW": 0.83, "HSE06-D3(BJ)": 0.94, "ωB97M-V": 0.78, "spread": "0.42 eV (40%)"}, "reaction_energy_with_the_by_product_in_the_gas_eV": {"r²SCAN+rVV10": -0.59, "optB88-vdW": -0.43, "HSE06-D3(BJ)": -0.63, "ωB97M-V": -0.67}, "desorption_barrier_of_the_by_product_eV": "The products lie under 0.1 eV higher apart than where the path ended, which may be a strained state.", "vibrations": "estimated", "notes_on_the_results": {"doubts": ["Its saddle wasn't followed down to the reactants and the products."]}}, "other_reactions": [{"equation": "O–H* + TaCl₅ → O–TaCl₄* + HCl", "r²SCAN+rVV10": {"top_eV": 1.58, "reaction_energy_with_the_by_product_in_the_gas_eV": 0.58}}]}}, "precursor_on_a_layer_with_one_molecule_missing": {"Cu(111)": "It wasn't calculated, since this layer isn't shown to stay at any of these temperatures, by any of the methods.", "SiO₂": {"note": "These take the layer as given, though r²SCAN+rVV10 doesn't show it to stay at 400 or 550 °C.", "cell": "1.45 nm², with 137 atoms in the slab and its layer, 1×1 k-points and a cutoff of 540 eV", "whole_molecule": {"held_by": "bonding of its Ta to the face's O and hydrogen bonding of its Cl to the face's H", "shortest_distances_Å": {"its Cl to the face's H": 2.54, "its Ta to the face's O": 2.23}, "height_of_its_Ta_above_the_undisturbed_layer's_highest_heavy_atom_Å": -0.4, "bader_charge_of_the_bound_molecule_e": -0.07, "binding_energy_eV": {"r²SCAN+rVV10": -0.85, "rev-vdW-DF2": -0.63, "optB88-vdW": -0.92, "HSE06-D3(BJ)": -0.94, "ωB97M-V": -0.97, "spread": "0.34 eV (40%)"}, "vibrations": "estimated", "desorption": {"log10_prefactor_per_second_at_400_C": 17.6, "log10_rate_constant_per_second": {"r²SCAN+rVV10": [9.4, 11.2, 12.4], "rev-vdW-DF2": [11.5, 12.9, "at once"], "optB88-vdW": [8.7, 10.7, 12.0], "HSE06-D3(BJ)": [8.5, 10.6, 11.8], "ωB97M-V": [8.2, 10.3, 11.6], "spread": [3.3, 2.6, null]}}}, "fastest_reaction_by_r²SCAN+rVV10_at_400_C": {"equation": "O–H* + TaCl₅ → O–TaCl₄* + HCl", "sort": "exchange of its Cl with the face's O–H", "lengths_at_its_top_Å": {"O–H, parting": 1.35, "H–Cl, forming": 1.48, "Ta–O, forming": 2.03}, "barrier_eV": {"r²SCAN+rVV10": 0.85, "rev-vdW-DF2": 0.8, "optB88-vdW": 0.82, "HSE06-D3(BJ)": 0.89, "ωB97M-V": 0.94, "spread": "0.14 eV (16%)"}, "top_eV": {"r²SCAN+rVV10": 0.0, "rev-vdW-DF2": 0.18, "optB88-vdW": -0.1, "HSE06-D3(BJ)": -0.05, "ωB97M-V": -0.03, "spread": "0.28 eV"}, "reaction_energy_with_the_by_product_in_the_gas_eV": {"r²SCAN+rVV10": -0.05, "rev-vdW-DF2": 0.04, "optB88-vdW": -0.19, "HSE06-D3(BJ)": -0.21, "ωB97M-V": -0.21, "spread": "0.25 eV"}, "desorption_barrier_of_the_by_product_eV": {"r²SCAN+rVV10": 0.47, "rev-vdW-DF2": 0.34, "optB88-vdW": 0.4, "HSE06-D3(BJ)": 0.37, "ωB97M-V": 0.37, "spread": "0.13 eV (28%)"}, "vibrations": "calculated and from the clean face and estimated", "log10_prefactor_per_second_at_400_C": 13.2}, "log10_rate_of_the_fastest_reaction_per_site_per_second": {"r²SCAN+rVV10": [-0.3, -0.4, -0.4], "rev-vdW-DF2": [-2.0, -1.7, -1.4], "optB88-vdW": [0.7, 0.4, 0.2], "HSE06-D3(BJ)": [0.2, 0.0, -0.1], "ωB97M-V": [0.0, -0.1, -0.2], "spread": [2.7, 2.1, 1.6]}, "other_reactions": [{"equation": "O–[C₃H₉Si]* + TaCl₅ → O–TaCl₄* + [C₃H₉Si]Cl, where the inhibitor's group is in square brackets", "r²SCAN+rVV10": {"top_eV": 0.92, "reaction_energy_with_the_by_product_in_the_gas_eV": -0.48}}]}}, "comparison": {"about": "These are calculated steps on ideal slabs, and no forecast of whether or where a film grows, even where the methods agree. A rule that we built on such steps called 22 of 50 published cases of selective deposition rightly (44%), where always saying “no selectivity” gets 25. What follows comes from the same states as the rates above. The precursor's uptake is how often an empty site gains it for at least a second. Where the bound molecule stays that long, every collision is assumed to count, less any that a calculated saddle before that state turns back. Otherwise it's the collisions times the chance of its likeliest reaction that leaves its central atom there. It has a range where a product can fall back or carry that atom off, or where the whole molecule, if it ignored its neighbours, would fill most sites but leaves within a second, as the further step that uses that state up takes a second or no time. Where r²SCAN+rVV10 has a by-product leave within that second, its calculated exit is the further step, and gives no range. By our own criterion the inhibitor stays where a lone molecule takes the layer's form within 100 s at 100 Pa, and then can't return to the gas within a second. A form that loses an H to a metal, or an acidic one to a bare metallic nitride's N or a metal's adsorbed O (whose hop to the metal is assumed), stays instead unless it's over 0.2 eV uphill in free energy, with that H adsorbed or gone as H₂ at 0.1 Pa, and always where we lack the H's energy. The layer is then taken to be complete, unless heat removes one of its molecules, or takes one over the top of a scission on a metal (other than a β hydrogen's), within a second, which may only thin it, and the precursor then has no rate. Nor has it where a form that wouldn't last crosses such a top, or loses one of two fragments other than H, sooner than it returns to the gas. Otherwise, where no form stays the surface is taken to be clean, though a few molecules may still break there, and where only another form does, whose layer wasn't calculated, the precursor has no rate. A layer is full by our own cut-off on what a further molecule gains, and a missing molecule's site is as it was before the inhibitor came. Further bonds, cross-links and reactions of a molecule's leftover ligands are left out, and only a few sorts of loss were searched. A form that has given off a by-product is assumed not to return, though on a hydroxylated oxide it might, by taking a neighbouring OH's proton.", "the_inhibitor's_fate": {"Cu(111)": {"r²SCAN+rVV10": ["doesn't stay", "doesn't stay", "doesn't stay"], "rev-vdW-DF2": ["doesn't stay", "doesn't stay", "doesn't stay"], "optB88-vdW": ["doesn't stay", "doesn't stay", "doesn't stay"]}, "SiO₂": {"r²SCAN+rVV10": ["stays", "is thinned by heat", "is thinned by heat"], "rev-vdW-DF2": ["stays", "is thinned by heat", "is thinned by heat"], "optB88-vdW": ["stays", "is thinned by heat", "is thinned by heat"], "HSE06-D3(BJ)": ["stays", "is thinned by heat", "is thinned by heat"], "ωB97M-V": ["stays", "is thinned by heat", "is thinned by heat"]}}, "log10_of_the_precursor's_uptake_on_Cu(111)_over_that_on_SiO₂": {"without the inhibitor": {"r²SCAN+rVV10": [0.0, "-2.0 to 0.2", "-4.4 to 0.4"], "rev-vdW-DF2": ["-4.6 to 0.4", "-6.9 to 0.7", "-8.2 to 0.7"], "optB88-vdW": ["-4.8 to 0.0", "-7.4 to 0.0", "-8.9 to -0.1"], "spread": [4.8, 5.4, 4.5]}}, "at_400_C": {"the inhibitor": "By r²SCAN+rVV10, on Cu(111) the inhibitor doesn't stay, and on SiO₂ it is thinned by heat. On SiO₂ the inhibitor's own barrier is rough, as its top is no saddle. On SiO₂ heat removes a better-held molecule of the layer in very roughly 10^-2 s (C₃H₉OSi* + H* → C₃H₁₀OSi, +2.2 eV), but that uses up the acidic H, and so only thins it. What that leaves can differ from the calculated gap.", "without the inhibitor": "By r²SCAN+rVV10, on Cu(111) the precursor is taken up by reacting (TaCl₅ → TaCl₄* + Cl*), at about 10^2 s⁻¹, or at about 10^4 s⁻¹ if that product, which can fall back, is used up at once. On SiO₂ the precursor is taken up by reacting (O–H* + TaCl₅ → O–TaCl₄* + HCl), at about 10^4 s⁻¹. Its calculated uptake is left undecided between the two by all 3 methods. It's over 1 s⁻¹ on both by r²SCAN+rVV10."}}, "run_times": {"about": "Measured hours of all the calculations that this pair draws on, most of which other records share. A card is a GPU.", "programs": ["dft", "dft", "PET-MAD-S 1.6.0", "simple-dftd3 1.7"], "r²SCAN+rVV10": {"core_hours": 679.02}, "rev-vdW-DF2": {"core_hours": 55.61}, "optB88-vdW": {"core_hours": 56.49}, "HSE06-D3(BJ)": {"core_hours": 23.49, "card_hours": 0.13}, "ωB97M-V": {"core_hours": 107.94, "card_hours": 0.23}, "searches, and other runs": {"core_hours": 363.32, "card_hours": 0.17}}}